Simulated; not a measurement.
{"formula": "CrRh2Pd", "space_group": "P4/mmm", "property": "Bader charges", "method": {"name": "r²SCAN, with Bader's analysis of the density", "program": "our DFT code", "known_error": "In our tests on over 100 crystals, our DFT code's and VASP's mean charges of an element differed by 0.01 e in the median, and by about 0.3 e at most, in perchlorates, where our DFT code's match a calculation with all the electrons."}, "notes": ["A Bader charge is not an oxidation state: in a salt it's usually smaller, and in an alloy it also counts how the atoms share the space.", "Our own script averages the atoms' charges, and gives any maximum of the density on a bond between two like atoms of a non-metal or metalloid to those atoms.", "Electrons between the atoms, as in an electride, count as an atom's unless the density has a maximum there.", "The remaining notes are on the crystal's structure and ground state.", "r²SCAN puts the magnetic metals Cr, Fe and Co too low in energy beside many of their compounds, so one that has been made can seem unstable, most of all where that element is among its competing phases.", "r²SCAN can give a metal moments that are too large, or that the real one lacks, and can choose the wrong order."], "values": {"mean_charges_e": {"Cr": 0.89, "Rh": -0.4, "Pd": -0.1}, "mean_basin_volumes_Å3": {"Cr": 9.8, "Rh": 15.4, "Pd": 14.7}}, "structure": {"cell": {"a": 2.695, "c": 7.618}, "sites": [["Cr", "1a", 0, 0, 0], ["Rh", "2h", 0.5, 0.5, 0.2344], ["Pd", "1b", 0, 0, 0.5]], "relaxed_in": "r²SCAN", "starting_structure": "a calculated one from the Alexandria database"}, "ground_state": {"method": "r²SCAN", "program": "our DFT code", "energy_above_hull_meV_per_atom": 64, "magnetic_order": "antiferromagnetic"}, "run_times": {"this_property": ["Our DFT code, r²SCAN single point with Bader charges (8 atoms, 2,304 k-points, spin-polarised): 34 s on 16 vCPUs (AMD EPYC)."]}}